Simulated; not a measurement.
{"formula": "HfNi2", "space_group": "Fd-3m", "property": "phonon spectrum", "method": {"name": "harmonic phonons by finite displacements in r²SCAN", "program": "The DFT code for the forces and phonopy 4.13 for the interpolation, with our own scripts for the force constants and sums", "known_error": "In our tests on crystals that r²SCAN makes metals without moments, the entropy at 298 K was typically 2% from the measured one and at worst 13% too low (13 crystals), the highest optical frequency at Γ, without any longitudinal shift, typically 4% and at worst 14% (14), and the zone's boundary wasn't tested."}, "notes": ["The force constants are from frozen waves at 6 distinct wavevectors, on a superlattice that is at least 13 Å across.", "The electrons are smeared by 0.15 eV, which weakens any anomaly that comes from the Fermi surface.", "The sums over the modes are given whether or not the crystal survives to each temperature, and leave out anharmonicity, thermal expansion and the electrons' part.", "The k-points can move a metal's low modes far: in our tests a denser mesh raised one by half in one metal, and made a large imaginary one real in another.", "An instability that the Fermi surface causes between the calculated wavevectors could be missed, as could a weak one to a uniform strain.", "The Debye temperature is that of a Debye spectrum with the same mean frequency, and can lie far from the usual one, which rests on the sound waves.", "The dispersion's lines are in the reciprocal axes of the conventional cell, and run from Γ up to the wave that doubles the primitive cell. A point with * is interpolated, which is least sure for the lowest branches, and can make a real mode imaginary.", "The values leave out spin–orbit coupling."], "values": {"has_imaginary_modes": false, "highest_frequency_cm-1": 354, "optical_frequencies_at_gamma_cm-1": [94, 94, 94, 106, 106, 106, 132, 132, 132, 237, 237, 271, 271, 271, 354], "frequencies_at_zone_boundary_cm-1": {"X": [39, 39, 89, 89, 107, 107, 139, 139, 179, 179, 181, 181, 214, 214, 248, 248, 319, 319], "L": [57, 59, 59, 90, 90, 100, 142, 142, 154, 177, 177, 198, 198, 200, 263, 263, 282, 338]}, "dispersion_cm-1": {"(ζ, 0, 0)": {"ζ = 0": [0, 0, 0, 94, 94, 94, 106, 106, 106, 132, 132, 132, 237, 237, 271, 271, 271, 354], "ζ = 1/4*": [31, 31, 58, 96, 96, 109, 109, 111, 115, 131, 135, 135, 233, 235, 269, 269, 276, 350], "ζ = 1/2": [44, 44, 92, 92, 94, 127, 128, 128, 128, 144, 144, 157, 222, 231, 264, 264, 290, 342], "ζ = 3/4*": [42, 42, 89, 89, 105, 116, 137, 137, 153, 167, 167, 193, 205, 225, 255, 255, 305, 331], "ζ = 1": [39, 39, 89, 89, 107, 107, 139, 139, 179, 179, 181, 181, 214, 214, 248, 248, 319, 319]}, "(ζ, ζ, 0)": {"ζ = 0": [0, 0, 0, 94, 94, 94, 106, 106, 106, 132, 132, 132, 237, 237, 271, 271, 271, 354], "ζ = 1/4*": [41, 41, 72, 99, 104, 108, 109, 111, 131, 132, 137, 146, 230, 232, 268, 270, 278, 348], "ζ = 1/2": [34, 55, 89, 97, 117, 126, 134, 137, 143, 148, 154, 200, 205, 218, 265, 266, 290, 336], "ζ = 3/4*": [11, 48, 93, 95, 115, 130, 138, 152, 158, 165, 168, 199, 200, 218, 255, 261, 307, 323], "ζ = 1": [39, 39, 89, 89, 107, 107, 139, 139, 179, 179, 181, 181, 214, 214, 248, 248, 319, 319]}, "(ζ, ζ, ζ)": {"ζ = 0": [0, 0, 0, 94, 94, 94, 106, 106, 106, 132, 132, 132, 237, 237, 271, 271, 271, 354], "ζ = 1/8*": [27, 27, 51, 96, 96, 104, 109, 110, 110, 133, 134, 134, 235, 235, 270, 270, 274, 351], "ζ = 1/4*": [45, 45, 74, 96, 96, 101, 129, 129, 129, 139, 139, 156, 227, 227, 268, 268, 280, 346], "ζ = 3/8*": [56, 56, 66, 92, 92, 100, 141, 141, 146, 157, 157, 187, 213, 213, 265, 265, 283, 340], "ζ = 1/2": [57, 59, 59, 90, 90, 100, 142, 142, 154, 177, 177, 198, 198, 200, 263, 263, 282, 338]}}, "density_of_states": {"bin_width_cm-1": 20, "percent_of_modes": [1, 4, 7, 1, 9, 11, 10, 14, 6, 4, 9, 3, 3, 8, 4, 2, 4, 1]}, "mean_frequency_cm-1": 166, "mean_frequency_by_element_cm-1": {"Hf": 99, "Ni": 200}, "debye_temperature_of_the_mean_frequency_K": 319, "widest_gap_cm-1": 11, "branch_groups": [{"branches": 14, "range_cm-1": [0, 237], "kinetic_energy_percent": {"Ni": 57, "Hf": 43}}, {"branches": 4, "range_cm-1": [248, 354], "kinetic_energy_percent": {"Ni": 100}}], "zero_point_energy_meV_per_atom": 30.9, "vibrational_free_energy_meV_per_atom": {"50 K": 30, "100 K": 26, "200 K": 5, "298 K": -26, "600 K": -165, "1000 K": -408}, "vibrational_entropy_J_per_K_mol_atoms": {"50 K": 4.6, "100 K": 12.7, "200 K": 26.0, "298 K": 35.0, "600 K": 51.9, "1000 K": 64.5}, "isochoric_heat_capacity_J_per_K_mol_atoms": {"50 K": 7.7, "100 K": 15.8, "200 K": 21.8, "298 K": 23.4, "600 K": 24.5, "1000 K": 24.8}, "isochoric_specific_heat_at_298_K_J_per_g_K": 0.237, "mean_on_site_force_constant_N_per_m": {"Hf": 126, "Ni": 158}, "rms_displacement_along_one_axis_at_298_K_Å": {"Hf": 0.118, "Ni": 0.075}, "rms_displacement_along_one_axis_at_0_K_Å": {"Hf": 0.037, "Ni": 0.041}}, "structure": {"origin_choice": 2, "cell": {"a": 6.865}, "sites": [["Hf", "8a", 0.125, 0.125, 0.125], ["Ni", "16d", 0.5, 0.5, 0.5]], "relaxed_in": "r²SCAN", "starting_structure": "a calculated one from the Materials Project"}, "ground_state": {"method": "r²SCAN", "program": "dft", "energy_above_hull_meV_per_atom": 42, "magnetic_order": "none"}, "notes_on_the_results": {"notes": ["The zone's boundary is listed only where a wave doubles the cell. The softest mode there has 100% of its kinetic energy on Hf, and moves the atoms mostly across the wavevector. Hf moves furthest."]}, "run_times": {"this_property": ["r²SCAN single point (6 atoms, 12×12×12 k-mesh): 22 s on 4 vCPUs (Intel Xeon).", "r²SCAN single point, 14 runs: from 21 s (6 atoms, 12×12×12 k-mesh) to 8.4 min (24 atoms, 432 k-points) on 16 vCPUs, summing to 46 min.", "phonopy, phonon spectrum and thermal properties from given force constants (6 atoms): 3 s on 4 vCPUs (Intel Xeon).", "phonopy, phonon density of states from given force constants (6 atoms): 3 s on 4 vCPUs (Intel Xeon).", "phonopy, phonon dispersion from given force constants (6 atoms): 3 s on 4 vCPUs (Intel Xeon).", "Together these used 12 vCPU-hours."]}}